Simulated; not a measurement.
{"formula": "Sc2GaSb", "space_group": "Cmcm", "property": "Bader charges", "method": {"name": "r²SCAN, with Bader's analysis of the density", "program": "our DFT code", "known_error": "In our tests on over 100 crystals, our DFT code's and VASP's mean charges of an element differed by 0.01 e in the median, and by about 0.3 e at most, in perchlorates, where our DFT code's match a calculation with all the electrons."}, "notes": ["A Bader charge is not an oxidation state: in a salt it's usually smaller, and in an alloy it also counts how the atoms share the space.", "Our own script averages the atoms' charges, and gives any maximum of the density on a bond between two like atoms of a non-metal or metalloid to those atoms.", "Electrons between the atoms, as in an electride, count as an atom's unless the density has a maximum there.", "The values leave out spin–orbit coupling."], "values": {"mean_charges_e": {"Sc": 1.54, "Ga": -1.43, "Sb": -1.65}, "mean_basin_volumes_Å3": {"Sc": 12.6, "Ga": 28.2, "Sb": 38.0}}, "structure": {"cell": {"a": 4.155, "b": 21.854, "c": 4.024}, "sites": [["Sc", "4c", 0, 0.0583, 0.25], ["Sc", "4c", 0, 0.324, 0.25], ["Ga", "4c", 0, 0.4621, 0.25], ["Sb", "4c", 0, 0.1882, 0.25]], "relaxed_in": "r²SCAN", "starting_structure": "a calculated one from the Alexandria database"}, "ground_state": {"method": "r²SCAN", "program": "our DFT code", "energy_above_hull_meV_per_atom": 41, "magnetic_order": "none"}, "run_times": {"this_property": ["Our DFT code, r²SCAN single point with Bader charges (8 atoms, 480 k-points): 24 s on 4 vCPUs (AMD EPYC)."]}}